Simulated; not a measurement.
{"formula": "KSnO(AsO4)", "space_group": "Pna2_1", "property": "refractive index and optical absorption", "method": {"name": "r²SCAN by independent particles, moved to HSE06's gap, without excitons, local fields, phonons or spin–orbit coupling", "program": "dft", "known_error": "In our tests on 54 crystals with direct gaps over 1.2 eV, it missed the refractive index measured below the gap by 3% on average, while Abbe numbers were about a quarter too high, and absorption near the edge was often only half the measured."}, "notes": ["The remaining notes are on the crystal's structure and ground state.", "The gap in r²SCAN is typically 20 to 30% too narrow, by our tests."], "values": {"refractive_index_at_long_wavelengths": 1.68, "electronic_permittivity": 2.84, "refractive_index_at_589_nm": 1.71, "birefringence_at_long_wavelengths": 0.001, "birefringence_at_589_nm": 0.003, "abbe_number": 45, "onset_of_direct_absorption_at_1_per_μm_eV": 4.94, "onset_above_band_gap_eV": 0.67, "onset_of_direct_absorption_at_10_per_μm_eV": 5.85, "direct_absorption_at_589_nm_per_μm": 0, "efficiency_of_an_ideal_solar_cell_0.5_μm_thick_by_direct_absorption_percent": 0.0}, "structure": {"cell": {"a": 13.475, "b": 6.71, "c": 11.004}, "sites": [["K", "4a", 0.1125, 0.1908, 0], ["K", "4a", 0.1306, 0.7749, 0.2615], ["Sn", "4a", 0.125, 0.5003, 0.5576], ["Sn", "4a", 0.2504, 0.2544, 0.3067], ["As", "4a", 0.0018, 0.6663, 0.8085], ["As", "4a", 0.1777, 0.0028, 0.5552], ["O", "4a", 0.0099, 0.4934, 0.4266], ["O", "4a", 0.0096, 0.5207, 0.683], ["O", "4a", 0.0974, 0.1837, 0.2874], ["O", "4a", 0.101, 0.8087, 0.5283], ["O", "4a", 0.099, 0.8203, 0.8295], ["O", "4a", 0.1023, 0.1969, 0.5824], ["O", "4a", 0.2227, 0.4748, 0.4223], ["O", "4a", 0.2309, 0.5446, 0.6803], ["O", "4a", 0.2413, 0.4691, 0.1702], ["O", "4a", 0.2466, 0.5253, 0.9333]], "relaxed_in": "r²SCAN", "starting_structure": "a calculated one from the Materials Project"}, "ground_state": {"method": "r²SCAN", "program": "dft", "energy_above_hull_meV_per_atom": 0, "magnetic_order": "none"}, "notes_on_the_results": {"notes": ["Every transition is moved up by 1.11 eV, which makes the least direct gap 4.27 eV, as in HSE06. That is also its band gap.", "The transition across r²SCAN's least direct gap, at Γ, is forbidden or nearly so: its Kane energy 2|p|²/m is under 0.01 eV. The first transition at that point whose mean Kane energy is 1 eV or more lies 1.27 eV higher.", "Direct absorption that is under 1 per μm, but can still matter in a thick piece, begins at the least direct gap of 4.27 eV.", "Some polarisation reaches 1 per μm at 4.76 eV, and at 5.05 eV all of them do, a spread of 0.30 eV. By axis, it is first reached at 4.97 eV along a, 5.05 eV along b and 4.76 eV along c.", "Up to 11 eV, the mean ε₂, smoothed by 0.1 eV, has a peak of 2.1 at 8.8 eV.", "The onsets share the error of HSE06's gap. In our tests on crystals other than halides to which it gave 4 to 6 eV, HSE06 missed 14 measured band gaps by 0.4 eV on average, nearly always too narrow, and 28 edges of absorption by as much, either way."]}, "run_times": {"this_property": ["HSE06 single point with band energies (64 atoms, 8 k-points, bands at 4 k-points): 65 s on 32 vCPUs (AMD EPYC).", "r²SCAN single point with independent-particle optics (64 atoms, 24 k-points, 12-point k-mesh for the optics, 476 bands, k·p interpolation between the k-points): 1.7 min on 16 vCPUs (AMD EPYC).", "r²SCAN single point with independent-particle optics (64 atoms, 24 k-points, 1 k-point for the optics, 103 empty bands): 69 s on 16 vCPUs (AMD EPYC).", "Together these used 80 vCPU-minutes."]}}